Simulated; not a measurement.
{"formula": "CoNiPd", "space_group": "C2/m", "property": "plasma frequency and Fermi velocity", "method": {"name": "r²SCAN", "program": "The DFT code and BoltzTraP2 26.3.1", "known_error": "In our tests on 28 metals, its plasma frequencies missed the measured ones by 13% in the median and were mostly too high, most of all in the magnets Fe and FeSn, at 1.7 and 2.6 times the measured."}, "notes": ["BoltzTraP2 interpolated the bands from 791 irreducible k-points. The sums over the Fermi surface are at 300 K, without spin–orbit coupling. The plasma frequency is Drude's, unscreened. All electrons are taken to have one mean free path λ, which isn't calculated. Correlations that make electrons heavier are left out.", "These are the figures of the magnetic order that is given, and can change much with that order.", "The remaining notes are on the crystal's structure and ground state.", "r²SCAN puts the magnetic metals Cr, Fe and Co too low in energy beside many of their compounds, so one that has been made can seem unstable, most of all where that element is among its competing phases.", "r²SCAN can give a metal moments that are too large, or that the real one lacks, and can choose the wrong order."], "structure": {"cell": {"a": 11.09, "b": 2.604, "c": 5.231, "beta": 104}, "sites": [["Co", "4i", 0.0004, 0, 0.2187], ["Ni", "4i", 0.3351, 0, 0.9194], ["Pd", "4i", 0.343, 0, 0.4164]], "relaxed_in": "r²SCAN", "starting_structure": "a calculated one from the Alexandria database"}, "values": {"plasma_frequency_eV": 5.94, "rms_fermi_velocity_1e5_m_per_s": 4.58, "resistivity_times_mean_free_path_1e-16_ohm_m2": 8.39, "lowest_plasma_frequency_eV": 5.24, "highest_plasma_frequency_eV": 6.7, "resistivity_times_mean_free_path_along_best_axis_1e-16_ohm_m2": 5.88, "resistivity_times_mean_free_path_along_worst_axis_1e-16_ohm_m2": 13.1, "spin_polarisation_of_current_percent": 52}, "ground_state": {"method": "r²SCAN", "program": "dft", "energy_above_hull_meV_per_atom": 51, "magnetic_order": "ferromagnetic"}, "notes_on_the_results": {"notes": ["The plasma frequency is 6.70 eV along b, 5.77 at 4° from the normal to the ab plane and 5.24 at 4° from a, with a root mean square of 5.94.", "The resistivity times λ is 5.88 × 10⁻¹⁶ Ω m² along b, 9.00 at 6° from the normal to the ab plane and 13.1 at 6° from a, with a harmonic mean of 8.39.", "The mean plasma frequency is 5.17 eV for the majority spin and 2.91 eV for the minority spin, which add in squares. In these sums the two spins have 0.13 and 0.65 states per eV and atom, with root-mean-square velocities of 9.68 and 2.47 × 10⁵ m/s. With one relaxation time, the current's spin polarisation is 52%, in favour of the majority spin."]}, "run_times": {"this_property": ["r²SCAN single point with band energies, 4 runs (6 atoms, 1,280 k-points, spin-polarised): from 13 s (bands at 396 k-points) to 26 s (bands at 320 k-points) on 16 vCPUs (AMD EPYC), summing to 83 s.", "BoltzTraP2, band interpolation and Boltzmann transport, 2 runs (6 atoms): 34 s (15 bands, 262 irreducible k-points) and 39 s (16 bands, 791 irreducible k-points) on 4 vCPUs (AMD EPYC).", "Together these used 27 vCPU-minutes."]}}